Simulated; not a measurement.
{"formula": "Na2PbCdTe4", "space_group": "I-4", "property": "orbital make-up of the electronic states", "method": {"name": "r²SCAN+rVV10, with Löwdin's projections of the states", "program": "our DFT code", "known_error": "In our tests on 61 crystals, our DFT code and VASP agreed within 0.05 eV on a centre and 1 point on a share nine times in ten, but another choice of orbitals often changes a share by 10 to 60% of itself, and typically moves a centre by 0.1 eV, or by 0.3 for an early metal's d and 0.7 for a metal's p."}, "notes": ["Our DFT code projects the states on free atoms' orbitals, made orthogonal by Löwdin's method, and our own script averages over energy, so counts and shares are approximate.", "A shell's centre is the mean energy of the middle 80% of its filled states, over all its element's atoms, and its marks are the means around their 10% and 90% points. Its count includes its share of the bonds, so a formally empty shell has one too.", "In our tests against measurement (in arXiv:1505.05245 and arXiv:2007.11150), r²SCAN put the d states of Zn and Cd 1.6 to 3.2 eV too high.", "Energies are from the valence-band top, and states are counted down to −17 eV. A shell may have gaps between its marks, so its centre is a mean and needn't be a level. Weight in a distant band can pull a mark far out, and the centre too.", "The shares of the highest filled and the lowest empty state are means over any states that are degenerate with them. Those within 0.3 eV can differ, since a flatter band nearby can outweigh that state.", "The rest of the states lies in shells that aren't named, such as most elements' outer s, or in no orbital, as between the atoms. Most metals' empty p shells aren't projected on, so their neighbours' counts and shares take in part of that weight.", "These states are calculated without spin–orbit coupling, which would split Pb 6p and Te 5p.", "The remaining notes are on the crystal's structure and ground state.", "Without spin–orbit coupling, a narrow gap in r²SCAN+rVV10 of a compound of Sb, Te, Hg or Tl can be too wide as well as too narrow.", "With spin–orbit coupling a gap in r²SCAN+rVV10 is usually too narrow, so it needn't be nearer the real one than the gap without."], "values": {"filled_shells": {"Cd 4d": {"electrons_per_atom": 10.0, "centre_eV": -8.14, "lower_mark_eV": -8.5, "upper_mark_eV": -7.9}, "Pb 6s": {"electrons_per_atom": 1.6, "centre_eV": -8.66, "lower_mark_eV": -11.4, "upper_mark_eV": -7.0}, "Pb 6p": {"electrons_per_atom": 2.1, "centre_eV": null, "lower_mark_eV": null, "upper_mark_eV": -1.6}, "Te 5s": {"electrons_per_atom": 1.8, "centre_eV": -10.28, "lower_mark_eV": -11.3, "upper_mark_eV": -7.4}, "Te 5p": {"electrons_per_atom": 4.8, "centre_eV": -1.49, "lower_mark_eV": -3.5, "upper_mark_eV": -0.5}}, "shares_within_0.3_eV_of_the_valence_band_top_percent": {"Te 5p": 95, "Cd 4d": 1, "Pb 6p": 1, "the rest": 2}, "shares_within_0.3_eV_of_the_conduction_band_bottom_percent": {"Te 5p": 74, "Pb 6s": 20, "Te 5s": 1, "the rest": 4}, "shares_of_the_highest_filled_state_percent": {"Te 5p": 97, "Cd 4d": 1, "the rest": 1}, "shares_of_the_lowest_empty_state_percent": {"Te 5p": 75, "Pb 6s": 20, "Cd 4d": 1, "the rest": 4}}, "structure": {"cell": {"a": 7.388, "c": 11.106}, "sites": [["Na", "2a", 0, 0, 0], ["Na", "2c", 0, 0.5, 0.25], ["Pb", "2b", 0, 0, 0.5], ["Cd", "2d", 0, 0.5, 0.75], ["Te", "8g", 0.2204, 0.2454, 0.6329]], "relaxed_in": "r²SCAN+rVV10", "starting_structure": "a guess, made by putting other elements into a structure that a learned potential had relaxed, and scaling its cell"}, "ground_state": {"method": "r²SCAN+rVV10", "program": "our DFT code", "energy_above_hull_meV_per_atom": 159, "magnetic_order": "none"}, "notes_on_the_results": {"notes": ["Part of Pb 6p lies far down, among the s bands, which pull its lower mark down to −10.4 eV, and can pull its centre too, which comes out at −3.73 eV, so neither is given as a value.", "The remaining notes are on the crystal's structure and ground state.", "The crystal's relaxation began in space group C2 with 8 atoms in the primitive cell, and ended within 0.03 Å of the higher symmetry of space group I-4."]}, "run_times": {"this_property": ["Our DFT code, r²SCAN+rVV10 single point with density of states (8 atoms, 6×6×6 k-mesh, 10×10×10 k-mesh for the density of states): 2.5 min on 16 vCPUs (Intel Xeon)."]}}